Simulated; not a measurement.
{"formula": "LiVP2O7", "space_group": "P2_1", "property": "effective masses", "method": {"name": "r²SCAN+U without spin–orbit coupling or phonons, as the bare bands' conductivity masses, averaged over each edge's carriers at 300 K", "program": "The DFT code and BoltzTraP2 26.3.1"}, "notes": ["A carrier's mass is the harmonic mean over directions.", "The distance to the next band is the least at one k-point, among the states within 0.1 eV of the edge.", "A density-of-states mass is that of one band with both spins which would hold as many carriers.", "The moments are held in their order, which a real crystal may have lost at 300 K. Another order, even of nearly the same energy, can halve or double a heavy mass.", "Values are capped at 50 mₑ. A heavier mass is only rough, and the interpolation's noise can make it far too light.", "These masses can depend strongly on the U, and with the same U two codes differed by a quarter in one of our tests. Real carriers in such a crystal may hop as small polarons, which are left out.", "Coordinates of k are in the reciprocal axes of the conventional cell.", "The remaining notes are on the crystal's structure and ground state.", "In our tests on oxides, the gap in r²SCAN with a U missed measured ones by 0.5 eV on average, and was about as often too wide as too narrow.", "r²SCAN+U can choose the wrong magnetic order, or give one to a crystal that really has none."], "caution": "Some of these results are doubtful; see the notes after them.", "values": {"electron_mass_mₑ": 22, "electron_masses_by_direction_mₑ": {"at 8° from a": 13, "along b": 20, "at 8° from the normal to the ab plane": "over 50"}, "electron_density_of_states_mass_mₑ": 11, "effective_density_of_conduction_states_at_300_K_per_cm3": 8.7e+20, "conduction_bottom_at": "near k = (0.08, 0, −0.34)", "distance_to_the_next_conduction_band_of_its_spin_eV": 0.0, "distance_to_the_conduction_bottom_of_the_other_spin_eV": 1.28, "hole_mass_mₑ": 11, "hole_masses_by_direction_mₑ": {"at 3° from a": 6.3, "along b": 14, "at 3° from the normal to the ab plane": 21}, "hole_density_of_states_mass_mₑ": 7.7, "effective_density_of_valence_states_at_300_K_per_cm3": 5.4e+20, "valence_top_at": "zone-boundary point k = (0.5, 0, −0.5)", "distance_to_the_next_valence_band_of_its_spin_eV": 0.0, "distance_to_the_valence_top_of_the_other_spin_eV": 1.7}, "structure": {"cell": {"a": 4.819, "b": 8.16, "c": 6.989, "beta": 108.83}, "sites": [["Li", "2a", 0.1733, 0, 0.1685], ["V", "2a", 0.2143, 0.359, 0.2275], ["P", "2a", 0.213, 0.0733, 0.5853], ["P", "2a", 0.4025, 0.6798, 0.0244], ["O", "2a", 0.0506, 0.5345, 0.3505], ["O", "2a", 0.1341, 0.1586, 0.3827], ["O", "2a", 0.1885, 0.8229, 0.9809], ["O", "2a", 0.2477, 0.516, 0.0072], ["O", "2a", 0.3898, 0.1819, 0.0999], ["O", "2a", 0.3997, 0.9216, 0.5888], ["O", "2a", 0.4058, 0.2064, 0.7439]], "relaxed_in": "r²SCAN+U (U = 1 eV on V)", "starting_structure": "a calculated one from the Materials Project"}, "ground_state": {"method": "r²SCAN+U", "program": "dft", "energy_above_hull_meV_per_atom": 0, "magnetic_order": "ferromagnetic"}, "notes_on_the_results": {"notes": ["Electrons, whose edge lies at a point near k = (0.08, 0, −0.34): 13.0 mₑ at 8° from a, 20.2 along b and 77 at 8° from the normal to the ab plane, with a harmonic mean of 21.5. Their density-of-states mass, that of one band with both spins which would hold as many carriers as all their valleys do, is 10.6 mₑ. At the edge's own wavevector, the next band of its spin lies 0.10 eV higher. Among the states within 0.1 eV of the edge, that vertical distance falls to zero. The other spin's edge lies about 1.28 eV higher.", "The gap of these bands, 1.70 eV, is well under HSE06's, 3.32, but HSE06 can overstate the gaps of such compounds, so either may be the nearer."], "on_the_method": {"known_error": "We have no test on magnets or on bands as narrow as its electrons' and holes', whose masses depend strongly on the functional and the U, and whose real carriers often hop as small polarons."}}, "run_times": {"this_property": ["r²SCAN+U single point with band energies, 6 runs (22 atoms, 144 k-points, spin-polarised): from 25 s (bands at 1 k-point) to 82 s (bands at 320 k-points) on 16 vCPUs (AMD EPYC), summing to 5.7 min.", "BoltzTraP2, band interpolation and Boltzmann transport (22 atoms, 6 bands, 382 irreducible k-points): 5 s on 4 vCPUs (AMD EPYC).", "Together these used 92 vCPU-minutes."]}}